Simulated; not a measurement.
{"formula": "TlPb3Br7", "space_group": "C2/m", "property": "effective masses", "method": {"name": "r²SCAN+rVV10 without spin–orbit coupling or phonons, as the bare bands' conductivity masses, averaged over each edge's carriers at 300 K", "program": "The DFT code and BoltzTraP2 26.3.1", "known_error": "Without spin–orbit coupling, masses in compounds of Tl, Pb, Bi, Po or At can be far off, and in our tests on two lead chalcogenides were about four times the measured ones or more."}, "notes": ["A carrier's mass is the harmonic mean over directions.", "The distance to the next band is the least at one k-point, among the states within 0.1 eV of the edge.", "Spin–orbit coupling on its heavy atoms can change the masses markedly.", "Coordinates of k are in the reciprocal axes of the conventional cell.", "The remaining notes are on the crystal's structure and ground state.", "Without spin–orbit coupling, the gap in r²SCAN+rVV10 of a halide of Tl or Pb is typically about 10% too narrow.", "With spin–orbit coupling a gap in r²SCAN+rVV10 is usually too narrow, so it needn't be nearer the real one than the gap without."], "structure": {"cell": {"a": 9.454, "b": 11.163, "c": 7.215, "beta": 107.24}, "sites": [["Tl", "2a", 0, 0, 0], ["Pb", "2b", 0, 0.5, 0], ["Pb", "4h", 0, 0.2701, 0.5], ["Br", "2c", 0, 0, 0.5], ["Br", "4i", 0.338, 0, 0.2976], ["Br", "8j", 0.1787, 0.2913, 0.2138]], "relaxed_in": "r²SCAN+rVV10", "starting_structure": "a calculated one from the Alexandria database"}, "values": {"electron_mass_mₑ": 0.57, "electron_masses_by_direction_mₑ": {"at 19° from the normal to the bc plane": 0.35, "along b": 0.52, "at 19° from c": 2.0}, "electron_density_of_states_mass_mₑ": 1.1, "effective_density_of_conduction_states_at_300_K_per_cm3": 2.9e+19, "conduction_bottom_at": "near k = (0, 0.44, 0.5)", "distance_to_the_next_conduction_band_eV": 0.32, "hole_mass_mₑ": 1.2, "hole_masses_by_direction_mₑ": {"along b": 0.61, "at 21° from [101]": 1.8, "at 5° from [10−1]": 3.0}, "hole_density_of_states_mass_mₑ": 3.4, "effective_density_of_valence_states_at_300_K_per_cm3": 1.6e+20, "valence_top_at": "near k = (0.06, 0.74, −0.06)", "distance_to_the_next_valence_band_eV": 0.18}, "ground_state": {"method": "r²SCAN+rVV10", "program": "dft", "energy_above_hull_meV_per_atom": 58, "magnetic_order": "none"}, "run_times": {"this_property": ["r²SCAN+rVV10 single point with band energies, 6 runs (11 atoms, 24 k-points): from 9 s (bands at 46 k-points) to 27 s (bands at 267 k-points) on 16 vCPUs (Intel Xeon), summing to 1.7 min.", "r²SCAN+rVV10 single point with band energies (11 atoms, 24 k-points, bands at 1 k-point): 13 s on 4 vCPUs (Intel Xeon).", "BoltzTraP2, band interpolation and Boltzmann transport (11 atoms, 5 bands, 795 irreducible k-points): 26 s on 4 vCPUs (AMD EPYC).", "Together these used 30 vCPU-minutes."]}}